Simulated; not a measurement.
{"property": "capture of carriers at a defect's level", "host": "monoclinic HfO₂", "formula": "HfO2", "space_group": "P2_1/c", "defect": "Sn on a site of Hf", "symbol": "Sn_Hf", "level": "(0/-1)", "series": ["Capture at the levels of Sn_Hf in monoclinic HfO₂", "Capture at the (0/-1) level of Sn_Hf in monoclinic HfO₂, alone and with a neighbouring defect", "Capture at the (0/-1) level of defects on a site of Hf in monoclinic HfO₂", "Capture at the (0/-1) level of Sn on a cation's site, in several hosts"], "method": "Every value is calculated by DFT, and not measured, in our plane-wave PAW DFT code. Each is under its method's name: the screened hybrid HSE06; DD-r²SCAN, which is r²SCAN with a share of 1/ε∞ = 0.22 of unscreened exact exchange; the middle-range hybrid HISS; or plain r²SCAN, whose gap is too narrow. The cell has 144 sites, on r²SCAN's lattice, with one mean-value k-point and smooth cutoffs centred on 510 eV (HSE06 and HISS) and 540 eV (DD-r²SCAN and r²SCAN). Each charge's start came from a search of many sites, shapes and spins in r²SCAN and HSE06, on an earlier build. HSE06 relaxed those starts. To find two states that a downhill path joins, one charge's structure is then given the other charge and relaxed. Each method relaxed both states at those spins, and followed each along the line through the minima, with closed shells kept unpolarised. Lower electronic states were searched for at both minima's structures, and not at the other points. The points take a looser SCF tolerance than the default, which moved a test's energy by under 0.2 meV. Where the carrier leaves its orbital on the defect, the difference of the two curves is extended as a straight line. Levels have Kumagai and Oba's correction (Phys. Rev. B 89, 195205), and count from that method's own band edges. The ions beyond the cell are added, as a second vibration that a point charge displaces, to the relaxation energies, Huang–Rhys factors, light, barriers and cross-sections. Cross-sections follow Alkauskas, Yan and Van de Walle (Phys. Rev. B 90, 075202), on each method's anharmonic curves. All take HSE06's electron–phonon coupling with the bands within 26 meV of the edge, uncorrected for the cell's charge, and a point charge's Sommerfeld factor at HSE06's harmonic mean mass. That analysis is by our own code. There is no spin–orbit coupling, dispersion term, vibrational entropy or narrowing of the gap by vibrations.", "lab_check": {"result": "This kind missed most of the marks that were set before it was compared with measurements. Only its levels passed. The figures are HSE06's, mostly for Si, Ge and GaN, and no gate oxide or silicon nitride was checked.", "levels": "Passed in HSE06 and DD-r²SCAN, and missed in the other two. 55 of 57 were found, and missed by 0.13 eV on average (10% of the gap), and by up to 0.67. DD-r²SCAN's missed by 0.13, HISS's by 0.18 and r²SCAN's by 0.28. Differences within a host missed by 0.14 eV, which is 90% of their mean size, though those over 0.2 eV had the right sign in 93% of pairs. The only three in oxides (Ga₂O₃ and ZnO) were all about 0.4 eV too shallow (34 to 71% of their depth). HSE06's gaps of GaN and AlN are 8% too narrow, and the other hybrids' 5 to 16% too wide. Oxides' gaps may be further off.", "relaxation_energies": "Missed. 20 were too large by 0.17 eV on average (53% of the measured mean), as an offset and not a factor, and the other hybrids' were larger still. In GaN about 0.07 eV of that comes from how the measured ones are defined. Changes within a host were good to 28%, and those over 0.1 eV had the right sign in 96% of pairs. Ten phonon energies were 37% too low, largely as they leave out the ions beyond the cell.", "light": "Missed. All 16 energies were too low, by 0.45 eV on average (17%; DD-r²SCAN's missed by 12% and HISS's by 11%) and by up to 1.3 in ZnO, though changes over 0.2 eV within a host all had the right sign. Ten widths in GaN were within 11% on average, but their order was unreliable.", "cross_sections": "Missed badly. 30 of 44 got a value. The 16 that release under three times their relaxation energy were off by a median factor of 10, and by up to 10⁵. The other 14 were off by a median factor of about 6,000, and by up to 10¹⁰ or more, nearly all too low, as were all 7 at attractive centres.", "barriers": "Missed. The cross-sections' own had a value for only 11, which missed by 0.02 eV on average, or as much as their size. Of the 16 classical barriers on the curves, 8 were under 0.1 eV, and the rest were 0.12 to 2.3 eV. So a high barrier or a small cross-section here doesn't show that the real capture is slow."}, "known_error": "A random sample, of 69 levels of 25 defects, was repeated in HSE06 in a cell about twice as large, at one k-point. In gaps over 2 eV the levels moved by 0.3% of the gap on average, the relaxation energies by 1.5% of their mean and the barriers by 5% of theirs. In narrower gaps those were 1.3%, 7% and 27%, the last mostly in a few cases. Cross-sections typically moved under twofold, but at worst by over 10⁵ (in Ge). By the later, fuller set of those repeats, about one in nine distances between the minima, and one in seven Huang–Rhys factors, moved by 10% or more. Searching 26 crossings in all coordinates changed their barriers by about 20% of their mean, and lowered 5 by over 0.1 eV. In a small cell, VASP's HSE06 repeated 172 sums of the two relaxation energies to 0.3% of their mean in the wider gaps, and to 0.5% in the narrower. In one more it ended in another electronic state, and was 55% higher. A barrier that rests on an extended curve is rough. Searching 61 defects again, with three times the random moves, found a lower state at 7 of their 183 stable charges (4%).", "definitions": "Q is the mass-weighted distance along the straight line from the higher charge's minimum (x = 0) to the lower's (x = 1). A charge's relaxation energy is its energy at the other's structure above its own minimum. Its phonon energy is from the cell's curvature along Q about that minimum, and its Huang–Rhys factor counts the phonons in its relaxation. A barrier on the curves is the least classical energy at which the two states meet, with the carrier at its band's edge. Tunnelling or a crossing off the line can make a real activation energy far lower, and a repulsive centre's field adds to it. Marcus's is (released − λ)²/4λ, for the mean relaxation energy λ, where the two are within twofold. A capture is inverted if it releases more than the final charge's relaxation energy. Light's energies are vertical ones, between the level and that band's edge. They're given where they lie in the gap and both charges keep the carrier on the defect, and don't show that it glows. A width is at half height, for a Gaussian. It takes one vibration along the line for all those in the cell, and so is narrower than they would give wherever soft and stiff ones both take part. A cross-section is for direct capture by many phonons alone, into one final structure, and is the coefficient over √(3kT/m), with the density-of-states mass. It leaves out capture through excited or hydrogen-like states, other vibrations, Auger capture and light, so a real one can be far larger. The carrier is taken to be in its band, though many oxides trap holes by themselves. A host's atom between the sites, with an empty site beside it, has sometimes just swung aside by about 1 Å, with its bonds whole. A small v is a vacancy.", "notes_with_values_in_HSE06_unless_they_name_another_method": ["In this host HSE06 traps a hole with no defect, about 0.11 eV from its band's edge. So a defect binds one only by as much as its level is deeper than that.", "Some of these results are doubtful; see the notes after them."], "band_gap_eV": {"HSE06": 5.72, "DD-r²SCAN": 6.58, "HISS": 6.58, "r²SCAN": 4.59}, "level_above_valence_band_eV": {"HSE06": 4.79, "DD-r²SCAN": 5.36, "HISS": 5.56, "r²SCAN": 4.01}, "distance_between_the_minima_u½Å": {"HSE06": 2.03, "DD-r²SCAN": 2.15, "HISS": 2.22, "r²SCAN": 1.9}, "longest_move_of_an_atom_Å": {"HSE06": 0.19, "DD-r²SCAN": 0.2, "HISS": 0.22, "r²SCAN": 0.17}, "part_of_each_relaxation_energy_from_ions_beyond_the_cell_eV": 0.28, "states": [{"charge": 0, "net_spin_μB": 0, "structure_in_HSE06": "One Sn lies on a 7-fold site of Hf, with 7 O at 2.03 to 2.39 Å.", "relaxation_energy_eV": {"HSE06": 1.36, "DD-r²SCAN": 1.46, "HISS": 1.56, "r²SCAN": 1.21}, "phonon_energy_meV": {"HSE06": 51, "DD-r²SCAN": 51, "HISS": 52, "r²SCAN": 50}, "Huang_Rhys_factor": {"HSE06": 24.0, "DD-r²SCAN": 27.0, "HISS": 28.0, "r²SCAN": 22.0}}, {"charge": -1, "net_spin_μB": 1, "structure_in_HSE06": "One Sn lies on a 7-fold site of Hf, with 7 O at 2.06 to 2.51 Å.", "relaxation_is_a_rough_one_from_an_extended_curve_in": "HSE06, DD-r²SCAN, HISS and r²SCAN", "relaxation_energy_eV": {"HSE06": 1.11, "DD-r²SCAN": 1.18, "HISS": 1.28, "r²SCAN": 0.9}, "phonon_energy_meV": {"HSE06": 42, "DD-r²SCAN": 41, "HISS": 42, "r²SCAN": 40}, "Huang_Rhys_factor": {"HSE06": 23.0, "DD-r²SCAN": 25.0, "HISS": 27.0, "r²SCAN": 19.0}}], "electron_capture": {"reaction": "Sn_Hf(0) + e⁻ → Sn_Hf(-1)", "centre": "neutral", "energy_released_eV": {"HSE06": 0.93, "DD-r²SCAN": 1.22, "HISS": 1.01, "r²SCAN": 0.57}, "barrier_rests_on_an_extended_curve_in": "HSE06, DD-r²SCAN, HISS and r²SCAN", "barrier_on_the_curves_eV": {"HSE06": 0.01, "DD-r²SCAN": 0.0, "HISS": 0.02, "r²SCAN": 0.04}, "Marcus's_barrier_eV": {"HSE06": 0.02, "DD-r²SCAN": 0.0, "HISS": 0.03, "r²SCAN": 0.05}, "absorbed_light_that_frees_the_carrier_eV": {"HSE06": 2.29, "DD-r²SCAN": 2.68, "HISS": 2.57, "r²SCAN": 1.79}, "doubts_on_the_cross_section": "A value over 2.7e-14 cm² passes what s-wave scattering allows at 300 K, so it only shows that the capture is very fast.", "direct_multiphonon_cross_section_at_300_K_cm²": {"HSE06": 5.3e-14, "DD-r²SCAN": 7.9e-14, "HISS": 4.4e-14, "r²SCAN": 2e-14}, "its_range_among_the_hybrids_in_decades": 0.3, "in_HSE06": {"coupling_eV_per_u½Å": 0.081, "coupling_taken_at": "Sn_Hf(-1)", "Sommerfeld_factor_at_300_K": 1.0, "coefficient_at_300_K_cm³_per_s": 5e-07, "cross_section_cm²": {"150 K": 8.1e-14, "450 K": 4e-14}, "its_activation_energy_near_300_K_eV": -0.02}}, "hole_capture": {"reaction": "Sn_Hf(-1) + h⁺ → Sn_Hf(0)", "centre": "attractive", "energy_released_eV": {"HSE06": 4.79, "DD-r²SCAN": 5.36, "HISS": 5.56, "r²SCAN": 4.01}, "barrier_on_the_curves_eV": {"HSE06": "over 2.5", "DD-r²SCAN": "over 2.5", "HISS": "over 2.5"}, "Marcus's_barrier_eV": {"HSE06": "over 2.5", "DD-r²SCAN": "over 2.5", "HISS": "over 2.5", "r²SCAN": 2.07}, "emitted_light_eV": {"HSE06": 3.43, "DD-r²SCAN": 3.9, "HISS": 4.01, "r²SCAN": 2.8}, "its_width_at_0_K_eV": {"HSE06": 0.63, "DD-r²SCAN": 0.64, "HISS": 0.66, "r²SCAN": 0.61}, "doubts_on_the_cross_section": "In HSE06 the capture releases over three times its relaxation energy, where one vibration gives far too little, and other routes usually take over. An attractive centre often captures much faster through its hydrogen-like states.", "direct_multiphonon_cross_section_at_300_K_cm²": {"HSE06": "under 1e-24", "DD-r²SCAN": "under 1e-24", "HISS": "under 1e-24", "r²SCAN": "under 1e-24"}, "in_HSE06": {"coupling_eV_per_u½Å": 0.0084, "coupling_taken_at": "Sn_Hf(-1)", "Sommerfeld_factor_at_300_K": 15.0}}, "agreement_between_methods": {"the_level_lies": {"in the gap's upper half": "HSE06, DD-r²SCAN, HISS and r²SCAN"}, "the_lower_barrier_on_the_curves_is": {"the electron's": "HSE06, DD-r²SCAN, HISS and r²SCAN"}, "the_electron's_capture_is": {"not inverted": "HSE06, HISS and r²SCAN", "inverted": "DD-r²SCAN"}, "the_hole's_capture_is": {"inverted": "HSE06, DD-r²SCAN, HISS and r²SCAN"}, "range_of_λ_among_the_hybrids_as_percent_of_its_mean": 14}, "atoms_in_HSE06": {"orbital_that_takes_the_carrier": "By Löwdin's projections at x = 0.5 and one k-point, which can make like atoms differ, it has 45% on Sn1 (mostly s) and 6% on O3 (mostly p), and 3% on the half of the atoms that is furthest from the defect.", "bonds_and_near_distances_that_change_most_Å_from_0_to_-1": ["O5–Sn1 2.129 → 2.363", "O3–Sn1 2.098 → 2.307", "O6–Sn1 2.196 → 2.355", "Hf3–O3 2.293 → 2.157", "O7–Sn1 2.386 → 2.507", "Hf1–O5 2.274 → 2.195"], "columns": "atom | place at x = 0, in Å from the defect's middle | move to x = 1, in Å | moments at x = 0 and 1, in μB | Bader charges likewise", "nearest_atoms": ["Sn1 | 0.00 0.00 0.00 | 0.07 0.01 -0.01 | 0.00 0.40 | 2.62 2.10", "O1 | 1.71 -1.05 0.25 | 0.09 0.00 0.02 | 0.00 0.06 | -1.35 -1.35", "O2 | 1.12 1.52 -0.78 | 0.03 0.09 -0.01 | 0.00 0.06 | -1.35 -1.35", "O3 | -0.68 -1.38 -1.43 | -0.06 -0.13 -0.12 | 0.00 0.08 | -1.38 -1.38", "O4 | 0.73 0.69 1.86 | 0.01 0.01 0.05 | 0.00 0.04 | -1.35 -1.35", "O5 | -1.57 1.13 0.90 | -0.12 0.10 0.12 | 0.00 0.05 | -1.39 -1.40", "O6 | -1.10 -1.51 1.15 | -0.09 -0.07 0.04 | 0.00 0.05 | -1.39 -1.39", "O7 | -1.20 1.12 -1.73 | -0.05 0.05 -0.07 | 0.00 0.04 | -1.39 -1.39", "Hf1 | -0.45 2.20 2.56 | -0.03 0.00 0.01 | 0.00 0.01 | 2.77 2.76", "Hf2 | -2.68 -0.39 2.13 | 0.01 0.01 0.00 | 0.00 0.02 | 2.77 2.77", "Hf3 | 0.41 -2.98 -2.66 | -0.02 0.01 0.00 | 0.00 0.01 | 2.77 2.77"]}, "curves_in_HSE06": {"columns": "x | Q in u½Å | the cell's energy in eV above its own minimum, of Sn_Hf(0) | of Sn_Hf(-1). Brackets mark a point that the curve leaves out, as one charge's electrons are changing their state there or before it, and a dash one that wasn't obtained.", "points": ["-1.25 | -2.54 | 2.635 | –", "-0.95 | -1.94 | 1.429 | –", "-0.65 | -1.33 | 0.625 | –", "-0.34 | -0.70 | 0.161 | (1.172)", "0.00 | 0.00 | 0.000 | (0.768)", "0.25 | 0.51 | 0.076 | 0.464", "0.50 | 1.02 | 0.291 | 0.214", "0.75 | 1.53 | 0.628 | 0.054", "1.00 | 2.03 | 1.072 | 0.000", "1.40 | 2.86 | 1.985 | 0.140", "1.84 | 3.74 | 3.195 | 0.593", "2.29 | 4.67 | 4.694 | 1.389", "2.79 | 5.68 | 6.522 | 2.587"]}, "host_crystal": {"primitive_cell_Å": ["5.1136 0.0000 -0.0068", "0.0000 5.1816 0.0000", "-0.8647 0.0000 5.2237"], "supercell_matrix": [[-1, 2, -1], [1, 2, 1], [2, -1, -1]], "nearest_image_Å": 12.4, "means_over_directions_in_r²SCAN": {"optical_permittivity": 4.55, "static_permittivity": 17.6, "mean_longitudinal_optical_phonon_meV": 83}, "masses_of_one_band_and_valley_in_HSE06": {"electron": {"density_of_states": 1.6, "harmonic_mean": 1.3}, "hole": {"density_of_states": 3.1, "harmonic_mean": 2.7}}}, "notes_on_the_results": {"notes_with_values_in_HSE06_unless_they_name_another_method": ["Sn_Hf(-1) is never the lowest charge (a negative U), by at least 0.22 eV: 0 and -2 are equal at 4.56 eV from the valence band's edge."]}, "run_times": ["HSE06 relaxation and search for lower electronic states in our DFT code, 3 runs (144 atoms): 28 to 31 s each on one H200.", "HSE06 in our DFT code: both charges' relaxations, the points of both curves, and the searches for lower electronic states (144 atoms): 213 s on one H200.", "HSE06 relaxation of the perfect supercell, and band edges in the primitive cell, in our DFT code (144 atoms): 19 s on one H200.", "HSE06 electron–phonon couplings with the band edges in our DFT code (144 atoms): 144 s on one H200.", "DD-r²SCAN in our DFT code: both charges' relaxations, the points of both curves, and the searches for lower electronic states (144 atoms): 312 s on one H200.", "DD-r²SCAN relaxation of the perfect supercell, and band edges in the primitive cell, in our DFT code (144 atoms): 17 s on one H200.", "HISS in our DFT code: both charges' relaxations, the points of both curves, and the searches for lower electronic states (144 atoms): 253 s on one H200.", "HISS relaxation of the perfect supercell, and band edges in the primitive cell, in our DFT code (144 atoms): 49 s on one H200.", "r²SCAN in our DFT code: both charges' relaxations, the points of both curves, and the searches for lower electronic states (144 atoms): 573 s on 32 vCPUs (AMD EPYC).", "r²SCAN relaxation of the perfect supercell, and band edges in the primitive cell, in our DFT code (144 atoms): 20 s on 32 vCPUs (AMD EPYC)."]}